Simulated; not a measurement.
{"formula": "C18H4F4N4S4", "space_group": "P-1", "property": "band gap", "method": {"name": "HSE06, without phonons or spin–orbit coupling, but for the values that name the coupling", "program": "dft", "known_error": ""}, "notes": ["Coordinates of k are in the reciprocal axes of the conventional cell."], "caution": "The crystal's structure or ground state is in some doubt; see the notes after the results.", "structure": {"cell": {"a": 4.291, "b": 6.5, "c": 14.861, "alpha": 82.45, "beta": 91.92, "gamma": 77.38}, "sites": [["C", "2i", 0.0483, 0.0135, 0.1245], ["C", "2i", 0.0619, 0.6133, 0.8581], ["C", "2i", 0.0882, 0.2217, 0.0992], ["C", "2i", 0.0853, 0.469, 0.4648], ["C", "2i", 0.1401, 0.0327, 0.8068], ["C", "2i", 0.2546, 0.6554, 0.7863], ["C", "2i", 0.2909, 0.8676, 0.76], ["C", "2i", 0.3998, 0.2434, 0.3526], ["C", "2i", 0.4307, 0.4576, 0.3254], ["H", "2i", 0.0303, 0.4538, 0.8793], ["H", "2i", 0.177, 0.1918, 0.7873], ["N", "2i", 0.4011, 0.4929, 0.7421], ["N", "2i", 0.4685, 0.9144, 0.6891], ["S", "2i", 0.179, 0.2026, 0.4471], ["S", "2i", 0.229, 0.6492, 0.3881], ["F", "2i", 0.2032, 0.8611, 0.0794], ["F", "2i", 0.2801, 0.2541, 0.0324]], "relaxed_in": "r²SCAN+rVV10", "starting_structure": "a measured one from the Crystallography Open Database"}, "values": {"band_gap_eV": 1.82, "gap_type": "indirect", "valence_top_at": "zone-boundary point k = (0.5, 0.5, 0)", "conduction_bottom_at": "zone-boundary point k = (0, 0.5, 0)", "least_direct_gap_eV": 2.16, "least_direct_gap_at": "zone-boundary point k = (0.5, 0.5, 0)", "band_gap_with_spin_orbit_eV": 1.82}, "ground_state": {"method": "r²SCAN+rVV10", "program": "dft", "energy_above_hull_meV_per_atom": 302, "band_gap_eV": 1.24, "magnetic_order": "none"}, "notes_on_the_results": {"notes": ["Spin–orbit coupling doesn't change the gap in r²SCAN on this structure, and so is taken not to change HSE06's.", "The remaining notes are on the crystal's structure and ground state.", "Its cell's a ends 11% longer than in the measured structure from which it began, which is beyond the usual error."]}, "run_times": {"this_property": ["HSE06 single point with band energies (34 atoms, 40 k-points, bands at 4 k-points): 33 s on 32 vCPUs (AMD EPYC).", "r²SCAN single point, 2 runs (34 atoms): 7 s (24 k-points) and 14 s (108 k-points) on 16 vCPUs (AMD EPYC).", "r²SCAN single point with band energies, 2 runs (34 atoms, 24 k-points): 13 s (bands at 67 k-points) and 16 s (bands at 104 k-points) on 16 vCPUs (AMD EPYC).", "r²SCAN+SOC single point with band energies (34 atoms, 24 k-points, with a search for the band edges over many further k-points): 21 s on 16 vCPUs (AMD EPYC).", "Together these used 37 vCPU-minutes.", "Of these, the runs added for a study of the band edges with spin–orbit coupling (methods run: r²SCAN, r²SCAN+SOC) used 19 vCPU-minutes.", "A calculation may also rest on runs that weren't added for it."]}}